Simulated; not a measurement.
{"formula": "YNpO4(OH)2", "space_group": "P-1", "property": "elastic stiffness", "method": {"name": "r²SCAN, from the stresses under strains of about 1% with the atoms relaxed, at 0 K", "program": "dft", "known_error": "In our tests of r²SCAN on semiconductors and insulators without moments, the bulk modulus was typically 6% from the measured one (167 crystals), and the shear modulus 4%, mostly too high (57)."}, "notes": ["The constants are the independent ones, in Voigt's notation, with x along a and y in the plane of a and b.", "The first three moduli are a polycrystal's, as Hill's means of Reuss's and Voigt's bounds, and they give the sound speeds and the Debye temperature. The hydrostatic bulk modulus is a single crystal's, in the limit of zero pressure. The minimum conductivity is Cahill's estimate of what vibrations alone would carry in the same solid fully disordered, at high temperature, and isn't the crystal's.", "An elastically stable crystal can still have unstable vibrations.", "The values leave out spin–orbit coupling.", "The remaining notes are on the crystal's structure and ground state.", "Where empty 5f levels set the gap, that in r²SCAN can be far narrower than a hybrid functional's, and we haven't tested it against measurement.", "With spin–orbit coupling a gap in r²SCAN is usually too narrow, so it needn't be nearer the real one than the gap without."], "caution": "Some of these results are doubtful; see the notes after them.", "structure": {"cell": {"a": 5.108, "b": 5.291, "c": 5.906, "alpha": 63.22, "beta": 67.24, "gamma": 63.58}, "sites": [["Y", "1a", 0, 0, 0], ["Np", "1h", 0.5, 0.5, 0.5], ["O", "2i", 0.0764, 0.7502, 0.7461], ["O", "2i", 0.2762, 0.5763, 0.2701], ["O", "2i", 0.4037, 0.1428, 0.721], ["H", "2i", 0.1009, 0.2575, 0.2708]], "relaxed_in": "r²SCAN", "starting_structure": "a calculated one from the Alexandria database"}, "values": {"bulk_modulus_GPa": 41.1, "shear_modulus_GPa": 28.9, "young_modulus_GPa": 70.3, "poisson_ratio": 0.21, "elastically_stable": true, "elastic_constants_GPa": {"C11": 78.7, "C12": 5.1, "C13": 42.0, "C22": 58.5, "C23": 38.6, "C33": 111, "C44": 42.6, "C55": 59.5, "C66": 26.2, "C14": -18.9, "C15": -17.7, "C16": 4.7, "C24": 12.0, "C25": 7.9, "C26": -3.1, "C34": -12.5, "C35": -3.6, "C36": -2.6, "C45": -0.3, "C46": 1.5, "C56": -25.6}, "density_g_per_cm3": 5.67, "hydrostatic_bulk_modulus_GPa": 35.6, "bulk_modulus_bounds_GPa": [35.6, 46.7], "shear_modulus_bounds_GPa": [21.4, 36.5], "universal_anisotropy_index": 3.9, "bulk_over_shear_modulus": 1.42, "young_moduli_along_x_y_z_GPa": [53.2, 37.0, 63.2], "linear_compressibilities_along_x_y_z_per_TPa": [13.0, 16.6, -1.49], "longitudinal_sound_speed_km_per_s": 3.75, "transverse_sound_speed_km_per_s": 2.26, "mean_sound_speed_km_per_s": 2.5, "debye_temperature_K": 321, "minimum_lattice_thermal_conductivity_W_per_m_K": 0.86}, "ground_state": {"method": "r²SCAN", "program": "dft", "energy_above_hull_meV_per_atom": 41, "magnetic_order": "none"}, "notes_on_the_results": {"notes": ["The crystal is so anisotropic that its polycrystal's shear modulus, and what follows from that, is only a rough guide."]}, "run_times": {"this_property": ["r²SCAN relaxation in a fixed cell for the elastic constants, 13 runs (10 atoms, 180 k-points): from 8 s (2 steps) to 56 s (8 steps) on 16 vCPUs (Intel Xeon), summing to 7.7 min."]}}